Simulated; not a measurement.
{"formula": "RbK2CdH5", "space_group": "I4/mcm", "property": "electric field gradients and quadrupole couplings", "method": {"name": "r²SCAN", "program": "dft", "known_error": "In our tests on 74 crystals, 83 quadrupole couplings of various elements lay typically 10% from the measured ones, and within 25% four times in five, though small ones can be far off."}, "notes": ["The gradients are for atoms at rest. Vzz is the tensor's principal value of largest size. A coupling is the size of eQVzz/h, for the isotope's tabulated quadrupole moment Q (Stone, IAEA, INDC(NDS)-0833, 2021). A site's number counts its element's sites in the structure's order.", "Our tests had no ²H.", "The remaining notes are on the crystal's structure and ground state.", "The gap in r²SCAN is typically 20 to 30% too narrow, by our tests."], "structure": {"cell": {"a": 7.685, "c": 11.845}, "sites": [["Rb", "4a", 0, 0, 0.25], ["K", "8h", 0.1803, 0.6803, 0], ["Cd", "4b", 0, 0.5, 0.25], ["H", "4c", 0, 0, 0], ["H", "16l", 0.1323, 0.6323, 0.3452]], "relaxed_in": "r²SCAN", "starting_structure": "a calculated one from the Alexandria database"}, "values": {"sites": {"Rb": {"Vzz_1e21_V_per_m2": -2.83, "asymmetry": 0.0, "isotope": "87Rb", "quadrupole_coupling_size_MHz": 9.15, "highest_NQR_line_MHz": 4.57}, "K": {"Vzz_1e21_V_per_m2": -1.51, "asymmetry": 0.26, "Vzz_axis": "at right angles to c", "isotope": "39K", "quadrupole_coupling_size_MHz": 2.2, "highest_NQR_line_MHz": 1.11}, "Cd": {"Vzz_1e21_V_per_m2": -3.49, "asymmetry": 0.0}, "H1": {"Vzz_1e21_V_per_m2": -0.01, "asymmetry": 0.0, "isotope": "2H", "quadrupole_coupling_size_MHz": 0.0007, "highest_NQR_line_MHz": 0.0005}, "H2": {"Vzz_1e21_V_per_m2": 0.6, "asymmetry": 0.02, "isotope": "2H", "quadrupole_coupling_size_MHz": 0.041, "highest_NQR_line_MHz": 0.031}}}, "ground_state": {"method": "r²SCAN", "program": "dft", "energy_above_hull_meV_per_atom": 0, "magnetic_order": "none"}, "run_times": {"this_property": ["r²SCAN single point with electric field gradients (18 atoms, 5×5×5 k-mesh): 17 s on 4 vCPUs (Intel Xeon)."]}}